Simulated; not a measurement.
{"formula": "YCuAg", "space_group": "C2/m", "property": "relaxed structure and formation energy", "method": {"name": "r²SCAN", "program": "dft", "known_error": "On alloys and other crystals with few anions or none in our tests, it missed measured formation enthalpies by 0.05 eV per atom and volumes by 1.5% on average. Its competing phases and elements may have used any of our builds. Put on one zero, their energies agreed within 0.13 meV per atom in nine of ten, but about one magnetic run in fifty ended in another state."}, "notes": ["A learned potential took the relaxation's first steps, and DFT finished it. No distortion of lower symmetry was looked for, except any that an order of spins or orbitals brings, so the crystal may be unstable against one.", "The hull is built from a list of measured and predicted phases of these elements, in the same method. Most of those were relaxed by a learned potential and then loosely by DFT, which in a few left the potential's cell as it was.", "In our tests the cohesive energies of 22 transition metals missed by 0.4 eV per atom on average, and a compound carries its elements' errors in proportion.", "The states at the Fermi level are averaged over about 0.1 eV.", "The formation energy is relative to hcp Y (ferromagnetic in r²SCAN, unlike the real metal; the moments lower that metal by about 40 meV per Y atom), fcc Cu and fcc Ag.", "Our list of phases has no other structure of this formula, so none was compared."], "values": {"formation_energy_eV_per_atom": -0.273, "energy_above_hull_meV_per_atom": 6, "cohesive_energy_eV_per_atom": 3.9, "band_gap_eV": 0.0, "states_at_fermi_level_per_eV_per_atom": 0.46, "unenhanced_sommerfeld_coefficient_mJ_per_K2_per_mol_of_atoms": 1.07, "density_g_per_cm3": 7.34, "volume_Å3_per_atom": 19.63, "magnetic_order": "none", "dimensions_of_bonding": 3, "is_polar": false, "nearest_neighbours_Å": {"Cu–Cu": 2.44, "Cu–Ag": 2.63, "Y–Cu": 2.89}, "neighbours": {"Y": "5 Cu (2 at 2.89, 1 at 2.90 and 2 at 3.02 Å), 5 Ag (2 at 3.13, 2 at 3.15 and 1 at 3.20 Å) and 1 Y at 3.59 Å", "Cu": "1 Cu at 2.44 Å, 3 Ag (2 at 2.63 and 1 at 2.78 Å) and 5 Y (2 at 2.89, 1 at 2.90 and 2 at 3.02 Å)", "Ag": "3 Cu (2 at 2.63 and 1 at 2.78 Å), 3 Ag (1 at 3.03 and 2 at 3.08 Å) and 5 Y (2 at 3.13, 2 at 3.15 and 1 at 3.20 Å)"}, "lowest_mixture_of_other_formulas": [{"formula": "YAg2", "space_group": "I4/mmm", "share_of_atoms": 0.5, "formation_energy_eV_per_atom": -0.315, "structure_is_from": "the Materials Project"}, {"formula": "YCu2", "space_group": "Imma", "share_of_atoms": 0.5, "formation_energy_eV_per_atom": -0.244, "structure_is_from": "the Materials Project"}], "energy_above_that_mixture_meV_per_atom": 6}, "structure": {"cell": {"a": 9.919, "b": 4.004, "c": 7.108, "beta": 123.43}, "sites": [["Y", "4i", 0.0579, 0, 0.3011], ["Cu", "4i", 0.3621, 0, 0.3339], ["Ag", "4i", 0.3225, 0, 0.9147]], "relaxed_in": "r²SCAN", "before_relaxation": {"source": "a calculated one from the Alexandria database", "space_group": "C2/m", "cell": {"a": 10.028, "b": 4.031, "c": 7.177, "beta": 123.45}, "sites": [["Y", "4i", 0.057, 0, 0.3015], ["Cu", "4i", 0.3615, 0, 0.3363], ["Ag", "4i", 0.3244, 0, 0.9153]]}}, "notes_on_the_results": {"notes": ["The relaxed crystal is itself among the listed phases, one built by analogy with a form of NdCuAg.", "No lower state came from starting with parallel or opposed spins."]}, "run_times": {"relaxation_and_ground_state": ["The learned potential PET-MAD, first guess at the structure, which DFT may not use (6 atoms): 12 s on 4 vCPUs (AMD EPYC).", "r²SCAN single point, 9 runs (6 atoms): from 9 s (288 k-points, light settings) to 24 s (288 k-points, spin-polarised, light settings) on 4 vCPUs (AMD EPYC), summing to 2.3 min.", "r²SCAN single point, 4 runs (12 atoms, spin-polarised, light settings): from 10 s (144 k-points) to 17 s (150 k-points) on 16 vCPUs (AMD EPYC), summing to 54 s.", "r²SCAN relaxation, 2 runs (6 atoms): 13 s (360 k-points, 6 steps) and 14 s (720 k-points, 5 steps) on 16 vCPUs (AMD EPYC).", "r²SCAN single point with band energies (6 atoms, 400 k-points, bands at 505 k-points): 9 s on 16 vCPUs (AMD EPYC).", "Together these used 34 vCPU-minutes."]}}